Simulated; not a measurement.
{"material": "amorphous Ga₂O₃ on 4H-SiC", "family": "amorphous insulators on GaN and silicon carbide", "design": {"channel": "4H-SiC", "host": "Ga", "guest": null, "share": 0.1, "nitrogen": 0}, "what": "one periodic stack of amorphous Ga₂O₃ and 4H-SiC(0001), with two interfaces", "formula": "Ga46C120H24O81Si120", "method": "Quenched from the melt with the learned potential PET-MAD, and partly relaxed in r²SCAN with the channel's inner planes held. The barriers use this stack's line-up, HSE06 edges for the channel, and dielectric-dependent PBE0 edges for the vibrating glass. The channel is two mirrored halves, whose backs are capped with hydrogen and face each other across a gap.", "check_against_measurements": {"summary": "Barriers for holes were compared with 18 photoemission values from three groups, mostly of simple oxides on GaN. A change of insulator within one group's values was 0.63 eV off, against 1.03 eV for predicting no change, but among the metal oxides alone it was hardly better than predicting no change. Barriers for electrons failed the same check (1.6 eV off, no better than no change), and oxynitrides, the interface's own dipole and the other properties are unchecked.", "properties": {"barrier for holes": {"bar": "missed, with an error in a change of 0.63 eV, where 0.5 was allowed and predicting no change gives 1.03", "least_change_taken_as_resolved": "0.65 eV"}}, "failed": {"barrier for electrons": "an error in a change of 1.63 eV, against a bar of 0.50 and 1.60 for predicting no change"}}, "known_limit": "Against 12 measured cases on GaN and SiC, ten of this method's conduction edges were within about 0.8 eV, as often high as low. MgO's was about 3 eV too low, and that of an oxide of Al and Ti 1.5 eV too high. So a change in the barrier for electrons between insulators was no better than predicting none.", "caveats": ["By our own rule, a cell is partly crystallised if its cations' strongest Bragg peak is over half a perfect crystal's. Glassy ones have 0.15 to 0.4 of it, and some lie between.", "The hybrid's gaps of these glasses can miss those of real films by about 2 eV either way. Silica's is 9.9 eV against a measured 8.9 (Afanas'ev and Stesmans, 2000), and MgO's barriers on GaN are 2.3 eV for holes and 0.1 for electrons, against a measured 1.2 and 2.8 (Supardan and colleagues, 2019)."], "quench_ps": 13.8, "partly_crystallised": false, "strongest_bragg_peak_of_the_cations": 0.194, "barriers_ev": {"electrons": -1.106, "holes": 2.655}, "r2scan_gap_at_one_k_point_ev": 1.579, "largest_force_left_ev_angstrom": 0.062, "structure_from_learned_potential": {"lattice_angstrom": [[9.228, 5.328, 0.0], [-9.228, 5.328, 0.0], [0.0, 0.0, 46.812]], "sites_fractional": [["Si", 0.9949, 0.5015, 0.587], ["Si", 0.1668, 0.8394, 0.5858], ["Si", 0.997, 0.9993, 0.5845], ["Si", 0.1619, 0.3384, 0.5855], ["Si", 0.3323, 0.6656, 0.5868], ["Si", 0.3342, 0.1734, 0.585], ["Si", 0.4983, 0.5005, 0.5832], ["Si", 0.6654, 0.8338, 0.5841], ["Si", 0.497, 0.9992, 0.5875], ["Si", 0.6644, 0.3367, 0.5861], ["Si", 0.8344, 0.6694, 0.5848], ["Si", 0.8321, 0.1665, 0.5843], ["C", 0.1656, 0.6691, 0.5737], ["C", 0.3346, 0.0042, 0.5727], ["C", 0.1645, 0.1695, 0.5727], ["C", 0.3311, 0.5009, 0.5716], ["C", 0.4979, 0.8345, 0.5728], ["C", 0.4992, 0.3351, 0.5709], ["C", 0.6665, 0.6682, 0.5713], ["C", 0.8312, 0.9998, 0.571], ["C", 0.6632, 0.1665, 0.5733], ["C", 0.8312, 0.5018, 0.572], ["C", 0.0003, 0.8347, 0.5713], ["C", 0.9958, 0.3359, 0.5716], ["Si", 0.1662, 0.6668, 0.5326], ["Si", 0.3339, 0.0007, 0.532], ["Si", 0.1663, 0.1674, 0.532], ["Si", 0.3325, 0.5001, 0.5316], ["Si", 0.4993, 0.8338, 0.5321], ["Si", 0.4999, 0.3334, 0.5312], ["Si", 0.6669, 0.667, 0.5313], ["Si", 0.833, 0.9999, 0.5312], ["Si", 0.6655, 0.1664, 0.5323], ["Si", 0.8331, 0.5001, 0.5319], ["Si", 0.0002, 0.8333, 0.5314], ["Si", 0.9993, 0.3341, 0.5317], ["C", 0.1667, 0.5, 0.5183], ["C", 0.3333, 0.8333, 0.5183], ["C", 0.1667, 1.0, 0.5183], ["C", 0.3333, 0.3333, 0.5183], ["C", 0.5, 0.6667, 0.5183], ["C", 0.5, 0.1667, 0.5183], ["C", 0.6667, 0.5, 0.5183], ["C", 0.8333, 0.8333, 0.5183], ["C", 0.6667, 1.0, 0.5183], ["C", 0.8333, 0.3333, 0.5183], ["C", 0.0, 0.6667, 0.5183], ["C", 0.0, 0.1667, 0.5183], ["Si", 0.1667, 0.5, 0.4778], ["Si", 0.3333, 0.8333, 0.4778], ["Si", 0.1667, 1.0, 0.4778], ["Si", 0.3333, 0.3333, 0.4778], ["Si", 0.5, 0.6667, 0.4778], ["Si", 0.5, 0.1667, 0.4778], ["Si", 0.6667, 0.5, 0.4778], ["Si", 0.8333, 0.8333, 0.4778], ["Si", 0.6667, 1.0, 0.4778], ["Si", 0.8333, 0.3333, 0.4778], ["Si", 0.0, 0.6667, 0.4778], ["Si", 0.0, 0.1667, 0.4778], ["C", 0.1667, 0.6667, 0.4644], ["C", 0.3333, 0.0, 0.4644], ["C", 0.1667, 0.1667, 0.4644], ["C", 0.3333, 0.5, 0.4644], ["C", 0.5, 0.8333, 0.4644], ["C", 0.5, 0.3333, 0.4644], ["C", 0.6667, 0.6667, 0.4644], ["C", 0.8333, 0.0, 0.4644], ["C", 0.6667, 0.1667, 0.4644], ["C", 0.8333, 0.5, 0.4644], ["C", 0.0, 0.8333, 0.4644], ["C", 0.0, 0.3333, 0.4644], ["Si", 0.1667, 0.6667, 0.424], ["Si", 0.3333, 0.0, 0.424], ["Si", 0.1667, 0.1667, 0.424], ["Si", 0.3333, 0.5, 0.424], ["Si", 0.5, 0.8333, 0.424], ["Si", 0.5, 0.3333, 0.424], ["Si", 0.6667, 0.6667, 0.424], ["Si", 0.8333, 0.0, 0.424], ["Si", 0.6667, 0.1667, 0.424], ["Si", 0.8333, 0.5, 0.424], ["Si", 0.0, 0.8333, 0.424], ["Si", 0.0, 0.3333, 0.424], ["C", 1.0, 0.5, 0.4107], ["C", 0.1667, 0.8333, 0.4107], ["C", 0.0, 0.0, 0.4107], ["C", 0.1667, 0.3333, 0.4107], ["C", 0.3333, 0.6667, 0.4107], ["C", 0.3333, 0.1667, 0.4107], ["C", 0.5, 0.5, 0.4107], ["C", 0.6667, 0.8333, 0.4107], ["C", 0.5, 1.0, 0.4107], ["C", 0.6667, 0.3333, 0.4107], ["C", 0.8333, 0.6667, 0.4107], ["C", 0.8333, 0.1667, 0.4107], ["Si", 1.0, 0.5, 0.3703], ["Si", 0.1667, 0.8333, 0.3703], ["Si", 0.0, 0.0, 0.3703], ["Si", 0.1667, 0.3333, 0.3703], ["Si", 0.3333, 0.6667, 0.3703], ["Si", 0.3333, 0.1667, 0.3703], ["Si", 0.5, 0.5, 0.3703], ["Si", 0.6667, 0.8333, 0.3703], ["Si", 0.5, 1.0, 0.3703], ["Si", 0.6667, 0.3333, 0.3703], ["Si", 0.8333, 0.6667, 0.3703], ["Si", 0.8333, 0.1667, 0.3703], ["C", 0.1667, 0.6667, 0.3568], ["C", 0.3333, 0.0, 0.3568], ["C", 0.1667, 0.1667, 0.3568], ["C", 0.3333, 0.5, 0.3568], ["C", 0.5, 0.8333, 0.3568], ["C", 0.5, 0.3333, 0.3568], ["C", 0.6667, 0.6667, 0.3568], ["C", 0.8333, 0.0, 0.3568], ["C", 0.6667, 0.1667, 0.3568], ["C", 0.8333, 0.5, 0.3568], ["C", 0.0, 0.8333, 0.3568], ["C", 0.0, 0.3333, 0.3568], ["H", 0.1667, 0.6667, 0.3339], ["H", 0.3333, 0.0, 0.3339], ["H", 0.1667, 0.1667, 0.3339], ["H", 0.3333, 0.5, 0.3339], ["H", 0.5, 0.8333, 0.3339], ["H", 0.5, 0.3333, 0.3339], ["H", 0.6667, 0.6667, 0.3339], ["H", 0.8333, 0.0, 0.3339], ["H", 0.6667, 0.1667, 0.3339], ["H", 0.8333, 0.5, 0.3339], ["H", 0.0, 0.8333, 0.3339], ["H", 0.0, 0.3333, 0.3339], ["Si", 0.0036, 0.5042, 0.9997], ["Si", 0.1687, 0.8351, 0.9968], ["Si", 0.0013, 0.0036, 0.9998], ["Si", 0.1697, 0.338, 0.0007], ["Si", 0.3367, 0.6681, 0.0009], ["Si", 0.3327, 0.1728, 0.9997], ["Si", 0.5026, 0.5065, 0.0006], ["Si", 0.6696, 0.8413, 0.0006], ["Si", 0.5013, 0.0049, 0.9999], ["Si", 0.6651, 0.3355, 0.9987], ["Si", 0.8301, 0.673, 0.9964], ["Si", 0.8385, 0.1756, 0.0008], ["C", 0.1686, 0.6713, 0.013], ["C", 0.3324, 0.0035, 0.0117], ["C", 0.1672, 0.1701, 0.0137], ["C", 0.3347, 0.5017, 0.0144], ["C", 0.502, 0.8382, 0.0137], ["C", 0.5003, 0.3364, 0.0136], ["C", 0.6689, 0.6739, 0.0133], ["C", 0.8362, 0.0064, 0.0137], ["C", 0.6689, 0.1713, 0.0134], ["C", 0.834, 0.5051, 0.011], ["C", 0.0011, 0.8347, 0.0114], ["C", 0.0036, 0.339, 0.0138], ["Si", 0.1667, 0.6679, 0.0533], ["Si", 0.3326, 0.0002, 0.053], ["Si", 0.1669, 0.1672, 0.0538], ["Si", 0.3335, 0.5, 0.0541], ["Si", 0.5005, 0.8342, 0.0538], ["Si", 0.5, 0.3335, 0.0536], ["Si", 0.6675, 0.6681, 0.0535], ["Si", 0.8338, 0.001, 0.0538], ["Si", 0.667, 0.1676, 0.0536], ["Si", 0.8333, 0.5014, 0.0526], ["Si", 0.0001, 0.8328, 0.0526], ["Si", 0.0006, 0.3343, 0.054], ["C", 0.1667, 0.5, 0.0671], ["C", 0.3333, 0.8333, 0.0671], ["C", 0.1667, 1.0, 0.0671], ["C", 0.3333, 0.3333, 0.0671], ["C", 0.5, 0.6667, 0.0671], ["C", 0.5, 0.1667, 0.0671], ["C", 0.6667, 0.5, 0.0671], ["C", 0.8333, 0.8333, 0.0671], ["C", 0.6667, 1.0, 0.0671], ["C", 0.8333, 0.3333, 0.0671], ["C", 0.0, 0.6667, 0.0671], ["C", 0.0, 0.1667, 0.0671], ["Si", 0.1667, 0.5, 0.1076], ["Si", 0.3333, 0.8333, 0.1076], ["Si", 0.1667, 1.0, 0.1076], ["Si", 0.3333, 0.3333, 0.1076], ["Si", 0.5, 0.6667, 0.1076], ["Si", 0.5, 0.1667, 0.1076], ["Si", 0.6667, 0.5, 0.1076], ["Si", 0.8333, 0.8333, 0.1076], ["Si", 0.6667, 1.0, 0.1076], ["Si", 0.8333, 0.3333, 0.1076], ["Si", 0.0, 0.6667, 0.1076], ["Si", 0.0, 0.1667, 0.1076], ["C", 0.1667, 0.6667, 0.121], ["C", 0.3333, 0.0, 0.121], ["C", 0.1667, 0.1667, 0.121], ["C", 0.3333, 0.5, 0.121], ["C", 0.5, 0.8333, 0.121], ["C", 0.5, 0.3333, 0.121], ["C", 0.6667, 0.6667, 0.121], ["C", 0.8333, 0.0, 0.121], ["C", 0.6667, 0.1667, 0.121], ["C", 0.8333, 0.5, 0.121], ["C", 0.0, 0.8333, 0.121], ["C", 0.0, 0.3333, 0.121], ["Si", 0.1667, 0.6667, 0.1614], ["Si", 0.3333, 0.0, 0.1614], ["Si", 0.1667, 0.1667, 0.1614], ["Si", 0.3333, 0.5, 0.1614], ["Si", 0.5, 0.8333, 0.1614], ["Si", 0.5, 0.3333, 0.1614], ["Si", 0.6667, 0.6667, 0.1614], ["Si", 0.8333, 0.0, 0.1614], ["Si", 0.6667, 0.1667, 0.1614], ["Si", 0.8333, 0.5, 0.1614], ["Si", 0.0, 0.8333, 0.1614], ["Si", 0.0, 0.3333, 0.1614], ["C", 1.0, 0.5, 0.1747], ["C", 0.1667, 0.8333, 0.1747], ["C", 0.0, 0.0, 0.1747], ["C", 0.1667, 0.3333, 0.1747], ["C", 0.3333, 0.6667, 0.1747], ["C", 0.3333, 0.1667, 0.1747], ["C", 0.5, 0.5, 0.1747], ["C", 0.6667, 0.8333, 0.1747], ["C", 0.5, 1.0, 0.1747], ["C", 0.6667, 0.3333, 0.1747], ["C", 0.8333, 0.6667, 0.1747], ["C", 0.8333, 0.1667, 0.1747], ["Si", 1.0, 0.5, 0.2151], ["Si", 0.1667, 0.8333, 0.2151], ["Si", 0.0, 0.0, 0.2151], ["Si", 0.1667, 0.3333, 0.2151], ["Si", 0.3333, 0.6667, 0.2151], ["Si", 0.3333, 0.1667, 0.2151], ["Si", 0.5, 0.5, 0.2151], ["Si", 0.6667, 0.8333, 0.2151], ["Si", 0.5, 1.0, 0.2151], ["Si", 0.6667, 0.3333, 0.2151], ["Si", 0.8333, 0.6667, 0.2151], ["Si", 0.8333, 0.1667, 0.2151], ["C", 0.1667, 0.6667, 0.2286], ["C", 0.3333, 0.0, 0.2286], ["C", 0.1667, 0.1667, 0.2286], ["C", 0.3333, 0.5, 0.2286], ["C", 0.5, 0.8333, 0.2286], ["C", 0.5, 0.3333, 0.2286], ["C", 0.6667, 0.6667, 0.2286], ["C", 0.8333, 0.0, 0.2286], ["C", 0.6667, 0.1667, 0.2286], ["C", 0.8333, 0.5, 0.2286], ["C", 0.0, 0.8333, 0.2286], ["C", 0.0, 0.3333, 0.2286], ["H", 0.1667, 0.6667, 0.2515], ["H", 0.3333, 0.0, 0.2515], ["H", 0.1667, 0.1667, 0.2515], ["H", 0.3333, 0.5, 0.2515], ["H", 0.5, 0.8333, 0.2515], ["H", 0.5, 0.3333, 0.2515], ["H", 0.6667, 0.6667, 0.2515], ["H", 0.8333, 0.0, 0.2515], ["H", 0.6667, 0.1667, 0.2515], ["H", 0.8333, 0.5, 0.2515], ["H", 0.0, 0.8333, 0.2515], ["H", 0.0, 0.3333, 0.2515], ["O", 0.1688, 0.8676, 0.6206], ["O", 0.3795, 0.9587, 0.6763], ["O", 0.0291, 0.2162, 0.9194], ["O", 0.8397, 0.6999, 0.8089], ["O", 0.9943, 0.0339, 0.7112], ["Ga", 0.606, 0.0306, 0.7464], ["Ga", 0.9587, 0.098, 0.7459], ["Ga", 0.3538, 0.2158, 0.893], ["O", 0.9915, 0.7211, 0.736], ["O", 0.2928, 0.2096, 0.7098], ["O", 0.5746, 0.7021, 0.9139], ["O", 0.1331, 0.6552, 0.8434], ["Ga", 0.0187, 0.9149, 0.8838], ["Ga", 0.2167, 0.6811, 0.9449], ["O", 0.9851, 0.9674, 0.7699], ["Ga", 0.496, 0.0293, 0.8615], ["O", 0.3547, 0.8218, 0.9192], ["Ga", 0.4959, 0.8912, 0.6584], ["O", 0.1558, 0.1727, 0.812], ["O", 0.4011, 0.7061, 0.6744], ["O", 0.8744, 0.8804, 0.9105], ["O", 0.5903, 0.4383, 0.7223], ["O", 0.5614, 0.1566, 0.7251], ["Ga", 0.1849, 0.84, 0.8307], ["O", 0.1688, 0.0196, 0.6652], ["O", 0.355, 0.0175, 0.8342], ["O", 0.6921, 0.0211, 0.9115], ["O", 0.1625, 0.3294, 0.965], ["O", 0.6822, 0.865, 0.965], ["O", 0.1835, 0.0619, 0.9124], ["Ga", 0.7954, 0.9322, 0.6995], ["Ga", 0.6749, 0.0314, 0.9502], ["Ga", 0.6806, 0.6776, 0.6391], ["Ga", 0.1333, 0.7911, 0.7046], ["O", 0.0384, 0.5687, 0.7842], ["Ga", 0.8325, 0.9998, 0.6418], ["O", 0.1075, 0.4779, 0.668], ["O", 0.8156, 0.6838, 0.9617], ["Ga", 0.9787, 0.8871, 0.8066], ["O", 0.7694, 0.027, 0.7339], ["O", 0.1035, 0.7966, 0.8938], ["Ga", 0.1386, 0.1617, 0.6825], ["O", 0.8428, 0.1871, 0.9651], ["Ga", 0.1113, 0.5096, 0.8167], ["Ga", 0.5739, 0.7063, 0.7466], ["O", 0.0537, 0.7318, 0.6698], ["Ga", 0.6823, 0.3259, 0.658], ["O", 0.0679, 0.2809, 0.7571], ["Ga", 0.3944, 0.1065, 0.7032], ["O", 0.0189, 0.3399, 0.8421], ["O", 0.7109, 0.7477, 0.7174], ["Ga", 0.0964, 0.2195, 0.8476], ["Ga", 0.0207, 0.5586, 0.7444], ["O", 0.1543, 0.3574, 0.6197], ["Ga", 0.8412, 0.3327, 0.854], ["O", 0.6858, 0.9667, 0.6705], ["Ga", 0.0634, 0.6066, 0.8849], ["Ga", 0.3579, 0.6864, 0.7124], ["O", 0.4889, 0.8603, 0.865], ["Ga", 0.1027, 0.8971, 0.7551], ["O", 0.7871, 0.5162, 0.675], ["O", 0.8716, 0.4022, 0.7293], ["O", 0.5074, 0.5072, 0.6182], ["O", 0.5106, 0.0105, 0.9652], ["Ga", 0.542, 0.4566, 0.7859], ["O", 0.9624, 0.0616, 0.868], ["O", 0.3441, 0.6663, 0.6213], ["Ga", 0.3244, 0.0277, 0.643], ["Ga", 0.8747, 0.0532, 0.9028], ["O", 0.9802, 0.9839, 0.6192], ["Ga", 0.6952, 0.5906, 0.6969], ["O", 0.286, 0.365, 0.6666], ["O", 0.6272, 0.1166, 0.7806], ["O", 0.8233, 0.4018, 0.8189], ["O", 0.6521, 0.3433, 0.6201], ["O", 0.8376, 0.1544, 0.6191], ["Ga", 0.3231, 0.1735, 0.8269], ["O", 0.0584, 0.9047, 0.8443], ["O", 0.0053, 0.01, 0.9653], ["Ga", 0.3933, 0.3809, 0.7275], ["O", 0.4038, 0.5559, 0.7275], ["Ga", 0.8647, 0.5579, 0.7963], ["O", 0.1307, 0.5397, 0.9155], ["O", 0.5103, 0.5113, 0.9663], ["O", 0.2784, 0.2431, 0.86], ["O", 0.8357, 0.8344, 0.6639], ["O", 0.9805, 0.4918, 0.6215], ["Ga", 0.4369, 0.3642, 0.6482], ["Ga", 0.7239, 0.7503, 0.9379], ["Ga", 0.2813, 0.5316, 0.6511], ["O", 0.3686, 0.3356, 0.7665], ["O", 0.2454, 0.953, 0.7268], ["O", 0.4178, 0.0817, 0.892], ["O", 0.0229, 0.5031, 0.9647], ["Ga", 0.1438, 0.1575, 0.9448], ["O", 0.6966, 0.4269, 0.7743], ["Ga", 0.27, 0.9336, 0.9154], ["O", 0.3395, 0.6563, 0.9668], ["Ga", 0.5072, 0.3578, 0.9486], ["O", 0.5675, 0.5572, 0.6674], ["O", 0.5879, 0.6407, 0.7804], ["Ga", 0.9871, 0.3077, 0.6445], ["Ga", 0.0108, 0.8555, 0.646], ["O", 0.6711, 0.8318, 0.6198], ["O", 0.6466, 0.3275, 0.9641], ["O", 0.9811, 0.1515, 0.6637], ["Ga", 0.5148, 0.8197, 0.9011], ["O", 0.179, 0.8246, 0.9611], ["O", 0.4785, 0.989, 0.6236], ["Ga", 0.2034, 0.3239, 0.7837], ["O", 0.3459, 0.1867, 0.6203], ["O", 0.1775, 0.6517, 0.7194], ["Ga", 0.0374, 0.3689, 0.9409], ["O", 0.4892, 0.2387, 0.6683], ["Ga", 0.6428, 0.2441, 0.8069], ["Ga", 0.9666, 0.5313, 0.6627], ["O", 0.6596, 0.1766, 0.8451], ["O", 0.4936, 0.8281, 0.7383], ["O", 0.8391, 0.6825, 0.6201], ["O", 0.8828, 0.454, 0.8827], ["O", 0.8395, 0.3155, 0.6653], ["O", 0.3265, 0.1894, 0.9639], ["O", 0.1459, 0.8773, 0.7932], ["Ga", 0.6885, 0.3483, 0.7374], ["O", 0.2549, 0.4837, 0.8047], ["O", 0.504, 0.3083, 0.8138], ["O", 0.4618, 0.3713, 0.9128]]}, "structure_after_r2scan": {"lattice_angstrom": [[9.228, 5.328, 0.0], [-9.228, 5.328, 0.0], [0.0, 0.0, 46.812]], "sites_fractional": [["Si", 0.9951, 0.498, 0.5869], ["Si", 0.1664, 0.8348, 0.5855], ["Si", 0.9968, 0.995, 0.5848], ["Si", 0.1629, 0.335, 0.5854], ["Si", 0.3325, 0.6633, 0.587], ["Si", 0.334, 0.1687, 0.5853], ["Si", 0.4972, 0.4971, 0.5836], ["Si", 0.665, 0.8295, 0.5844], ["Si", 0.4974, 0.9955, 0.5873], ["Si", 0.6643, 0.3337, 0.5866], ["Si", 0.8345, 0.6654, 0.5848], ["Si", 0.8331, 0.1624, 0.5847], ["C", 0.1657, 0.6657, 0.5737], ["C", 0.3345, 0.0005, 0.5727], ["C", 0.1645, 0.166, 0.5731], ["C", 0.3311, 0.4986, 0.5718], ["C", 0.4984, 0.8315, 0.573], ["C", 0.499, 0.3321, 0.5714], ["C", 0.6661, 0.6645, 0.5717], ["C", 0.831, 0.9959, 0.5713], ["C", 0.6644, 0.1643, 0.5739], ["C", 0.8309, 0.4982, 0.5722], ["C", 0.0001, 0.8313, 0.5714], ["C", 0.9964, 0.3323, 0.5719], ["Si", 0.1663, 0.6662, 0.5325], ["Si", 0.3339, 0.0002, 0.532], ["Si", 0.1663, 0.1667, 0.532], ["Si", 0.3325, 0.4998, 0.5316], ["Si", 0.4994, 0.8332, 0.5321], ["Si", 0.4999, 0.333, 0.5314], ["Si", 0.6668, 0.6663, 0.5314], ["Si", 0.8329, 0.9992, 0.5313], ["Si", 0.6659, 0.1662, 0.5324], ["Si", 0.8329, 0.4995, 0.5319], ["Si", 0.0001, 0.8327, 0.5314], ["Si", 0.9992, 0.3334, 0.5318], ["C", 0.1667, 0.5, 0.5183], ["C", 0.3333, 0.8333, 0.5183], ["C", 0.1667, 1.0, 0.5183], ["C", 0.3333, 0.3333, 0.5183], ["C", 0.5, 0.6667, 0.5183], ["C", 0.5, 0.1667, 0.5183], ["C", 0.6667, 0.5, 0.5183], ["C", 0.8333, 0.8333, 0.5183], ["C", 0.6667, 1.0, 0.5183], ["C", 0.8333, 0.3333, 0.5183], ["C", 0.0, 0.6667, 0.5183], ["C", 0.0, 0.1667, 0.5183], ["Si", 0.1667, 0.5, 0.4778], ["Si", 0.3333, 0.8333, 0.4778], ["Si", 0.1667, 1.0, 0.4778], ["Si", 0.3333, 0.3333, 0.4778], ["Si", 0.5, 0.6667, 0.4778], ["Si", 0.5, 0.1667, 0.4778], ["Si", 0.6667, 0.5, 0.4778], ["Si", 0.8333, 0.8333, 0.4778], ["Si", 0.6667, 1.0, 0.4778], ["Si", 0.8333, 0.3333, 0.4778], ["Si", 0.0, 0.6667, 0.4778], ["Si", 0.0, 0.1667, 0.4778], ["C", 0.1667, 0.6667, 0.4644], ["C", 0.3333, 0.0, 0.4644], ["C", 0.1667, 0.1667, 0.4644], ["C", 0.3333, 0.5, 0.4644], ["C", 0.5, 0.8333, 0.4644], ["C", 0.5, 0.3333, 0.4644], ["C", 0.6667, 0.6667, 0.4644], ["C", 0.8333, 0.0, 0.4644], ["C", 0.6667, 0.1667, 0.4644], ["C", 0.8333, 0.5, 0.4644], ["C", 0.0, 0.8333, 0.4644], ["C", 0.0, 0.3333, 0.4644], ["Si", 0.1667, 0.6667, 0.424], ["Si", 0.3333, 0.0, 0.424], ["Si", 0.1667, 0.1667, 0.424], ["Si", 0.3333, 0.5, 0.424], ["Si", 0.5, 0.8333, 0.424], ["Si", 0.5, 0.3333, 0.424], ["Si", 0.6667, 0.6667, 0.424], ["Si", 0.8333, 0.0, 0.424], ["Si", 0.6667, 0.1667, 0.424], ["Si", 0.8333, 0.5, 0.424], ["Si", 0.0, 0.8333, 0.424], ["Si", 0.0, 0.3333, 0.424], ["C", 1.0, 0.5, 0.4107], ["C", 0.1667, 0.8333, 0.4107], ["C", 0.0, 0.0, 0.4107], ["C", 0.1667, 0.3333, 0.4107], ["C", 0.3333, 0.6667, 0.4107], ["C", 0.3333, 0.1667, 0.4107], ["C", 0.5, 0.5, 0.4107], ["C", 0.6667, 0.8333, 0.4107], ["C", 0.5, 1.0, 0.4107], ["C", 0.6667, 0.3333, 0.4107], ["C", 0.8333, 0.6667, 0.4107], ["C", 0.8333, 0.1667, 0.4107], ["Si", 1.0, 0.5, 0.3703], ["Si", 0.1667, 0.8333, 0.3703], ["Si", 0.0, 0.0, 0.3703], ["Si", 0.1667, 0.3333, 0.3703], ["Si", 0.3333, 0.6667, 0.3703], ["Si", 0.3333, 0.1667, 0.3703], ["Si", 0.5, 0.5, 0.3703], ["Si", 0.6667, 0.8333, 0.3703], ["Si", 0.5, 1.0, 0.3703], ["Si", 0.6667, 0.3333, 0.3703], ["Si", 0.8333, 0.6667, 0.3703], ["Si", 0.8333, 0.1667, 0.3703], ["C", 0.1667, 0.6667, 0.3568], ["C", 0.3333, 0.0, 0.3568], ["C", 0.1667, 0.1667, 0.3568], ["C", 0.3333, 0.5, 0.3568], ["C", 0.5, 0.8333, 0.3568], ["C", 0.5, 0.3333, 0.3568], ["C", 0.6667, 0.6667, 0.3568], ["C", 0.8333, 0.0, 0.3568], ["C", 0.6667, 0.1667, 0.3568], ["C", 0.8333, 0.5, 0.3568], ["C", 0.0, 0.8333, 0.3568], ["C", 0.0, 0.3333, 0.3568], ["H", 0.1667, 0.6667, 0.3339], ["H", 0.3333, 0.0, 0.3339], ["H", 0.1667, 0.1667, 0.3339], ["H", 0.3333, 0.5, 0.3339], ["H", 0.5, 0.8333, 0.3339], ["H", 0.5, 0.3333, 0.3339], ["H", 0.6667, 0.6667, 0.3339], ["H", 0.8333, 0.0, 0.3339], ["H", 0.6667, 0.1667, 0.3339], ["H", 0.8333, 0.5, 0.3339], ["H", 0.0, 0.8333, 0.3339], ["H", 0.0, 0.3333, 0.3339], ["Si", 0.0029, 0.5009, 0.0002], ["Si", 0.1692, 0.8321, 0.9967], ["Si", 0.0005, 0.9996, 0.0001], ["Si", 0.1686, 0.3338, 0.0008], ["Si", 0.3371, 0.6648, 0.0011], ["Si", 0.3323, 0.1699, 0.0], ["Si", 0.5024, 0.5033, 0.0005], ["Si", 0.669, 0.8373, 0.0008], ["Si", 0.5013, 0.0016, 0.9997], ["Si", 0.6651, 0.3326, 0.999], ["Si", 0.8303, 0.6684, 0.9973], ["Si", 0.8372, 0.1721, 0.0009], ["C", 0.1688, 0.6688, 0.0128], ["C", 0.3327, 0.0009, 0.0114], ["C", 0.1664, 0.1667, 0.0138], ["C", 0.3344, 0.4983, 0.0142], ["C", 0.5016, 0.8354, 0.0136], ["C", 0.5001, 0.3339, 0.0136], ["C", 0.6683, 0.6705, 0.0134], ["C", 0.8356, 0.0035, 0.0136], ["C", 0.6682, 0.1683, 0.0133], ["C", 0.834, 0.5016, 0.0114], ["C", 0.0016, 0.8316, 0.0115], ["C", 0.0026, 0.3356, 0.0138], ["Si", 0.1666, 0.6675, 0.0534], ["Si", 0.3326, 0.9997, 0.053], ["Si", 0.1668, 0.1668, 0.0539], ["Si", 0.3335, 0.4992, 0.0541], ["Si", 0.5005, 0.8337, 0.0538], ["Si", 0.4998, 0.3332, 0.0537], ["Si", 0.6671, 0.6675, 0.0536], ["Si", 0.8336, 0.0006, 0.0539], ["Si", 0.6668, 0.1669, 0.0536], ["Si", 0.8333, 0.5006, 0.0528], ["Si", 0.0004, 0.8323, 0.0528], ["Si", 0.0003, 0.3335, 0.0541], ["C", 0.1667, 0.5, 0.0671], ["C", 0.3333, 0.8333, 0.0671], ["C", 0.1667, 1.0, 0.0671], ["C", 0.3333, 0.3333, 0.0671], ["C", 0.5, 0.6667, 0.0671], ["C", 0.5, 0.1667, 0.0671], ["C", 0.6667, 0.5, 0.0671], ["C", 0.8333, 0.8333, 0.0671], ["C", 0.6667, 1.0, 0.0671], ["C", 0.8333, 0.3333, 0.0671], ["C", 0.0, 0.6667, 0.0671], ["C", 0.0, 0.1667, 0.0671], ["Si", 0.1667, 0.5, 0.1076], ["Si", 0.3333, 0.8333, 0.1076], ["Si", 0.1667, 1.0, 0.1076], ["Si", 0.3333, 0.3333, 0.1076], ["Si", 0.5, 0.6667, 0.1076], ["Si", 0.5, 0.1667, 0.1076], ["Si", 0.6667, 0.5, 0.1076], ["Si", 0.8333, 0.8333, 0.1076], ["Si", 0.6667, 1.0, 0.1076], ["Si", 0.8333, 0.3333, 0.1076], ["Si", 0.0, 0.6667, 0.1076], ["Si", 0.0, 0.1667, 0.1076], ["C", 0.1667, 0.6667, 0.121], ["C", 0.3333, 0.0, 0.121], ["C", 0.1667, 0.1667, 0.121], ["C", 0.3333, 0.5, 0.121], ["C", 0.5, 0.8333, 0.121], ["C", 0.5, 0.3333, 0.121], ["C", 0.6667, 0.6667, 0.121], ["C", 0.8333, 0.0, 0.121], ["C", 0.6667, 0.1667, 0.121], ["C", 0.8333, 0.5, 0.121], ["C", 0.0, 0.8333, 0.121], ["C", 0.0, 0.3333, 0.121], ["Si", 0.1667, 0.6667, 0.1614], ["Si", 0.3333, 0.0, 0.1614], ["Si", 0.1667, 0.1667, 0.1614], ["Si", 0.3333, 0.5, 0.1614], ["Si", 0.5, 0.8333, 0.1614], ["Si", 0.5, 0.3333, 0.1614], ["Si", 0.6667, 0.6667, 0.1614], ["Si", 0.8333, 0.0, 0.1614], ["Si", 0.6667, 0.1667, 0.1614], ["Si", 0.8333, 0.5, 0.1614], ["Si", 0.0, 0.8333, 0.1614], ["Si", 0.0, 0.3333, 0.1614], ["C", 1.0, 0.5, 0.1747], ["C", 0.1667, 0.8333, 0.1747], ["C", 0.0, 0.0, 0.1747], ["C", 0.1667, 0.3333, 0.1747], ["C", 0.3333, 0.6667, 0.1747], ["C", 0.3333, 0.1667, 0.1747], ["C", 0.5, 0.5, 0.1747], ["C", 0.6667, 0.8333, 0.1747], ["C", 0.5, 1.0, 0.1747], ["C", 0.6667, 0.3333, 0.1747], ["C", 0.8333, 0.6667, 0.1747], ["C", 0.8333, 0.1667, 0.1747], ["Si", 1.0, 0.5, 0.2151], ["Si", 0.1667, 0.8333, 0.2151], ["Si", 0.0, 0.0, 0.2151], ["Si", 0.1667, 0.3333, 0.2151], ["Si", 0.3333, 0.6667, 0.2151], ["Si", 0.3333, 0.1667, 0.2151], ["Si", 0.5, 0.5, 0.2151], ["Si", 0.6667, 0.8333, 0.2151], ["Si", 0.5, 1.0, 0.2151], ["Si", 0.6667, 0.3333, 0.2151], ["Si", 0.8333, 0.6667, 0.2151], ["Si", 0.8333, 0.1667, 0.2151], ["C", 0.1667, 0.6667, 0.2286], ["C", 0.3333, 0.0, 0.2286], ["C", 0.1667, 0.1667, 0.2286], ["C", 0.3333, 0.5, 0.2286], ["C", 0.5, 0.8333, 0.2286], ["C", 0.5, 0.3333, 0.2286], ["C", 0.6667, 0.6667, 0.2286], ["C", 0.8333, 0.0, 0.2286], ["C", 0.6667, 0.1667, 0.2286], ["C", 0.8333, 0.5, 0.2286], ["C", 0.0, 0.8333, 0.2286], ["C", 0.0, 0.3333, 0.2286], ["H", 0.1667, 0.6667, 0.2515], ["H", 0.3333, 0.0, 0.2515], ["H", 0.1667, 0.1667, 0.2515], ["H", 0.3333, 0.5, 0.2515], ["H", 0.5, 0.8333, 0.2515], ["H", 0.5, 0.3333, 0.2515], ["H", 0.6667, 0.6667, 0.2515], ["H", 0.8333, 0.0, 0.2515], ["H", 0.6667, 0.1667, 0.2515], ["H", 0.8333, 0.5, 0.2515], ["H", 0.0, 0.8333, 0.2515], ["H", 0.0, 0.3333, 0.2515], ["O", 0.1685, 0.8577, 0.6206], ["O", 0.3761, 0.9334, 0.676], ["O", 0.0201, 0.1953, 0.92], ["O", 0.8393, 0.659, 0.8087], ["O", 0.9936, 0.0109, 0.7112], ["Ga", 0.6039, 0.0011, 0.7471], ["Ga", 0.959, 0.066, 0.7466], ["Ga", 0.3516, 0.1894, 0.8949], ["O", 0.9953, 0.6901, 0.7371], ["O", 0.2942, 0.1848, 0.71], ["O", 0.5701, 0.6798, 0.9149], ["O", 0.134, 0.6286, 0.8446], ["Ga", 0.0127, 0.888, 0.8847], ["Ga", 0.2058, 0.6539, 0.9454], ["O", 0.9843, 0.9335, 0.7707], ["Ga", 0.491, 0.003, 0.8647], ["O", 0.3418, 0.7918, 0.9192], ["Ga", 0.4929, 0.8678, 0.6568], ["O", 0.1579, 0.1454, 0.8132], ["O", 0.4087, 0.6839, 0.6741], ["O", 0.8684, 0.8562, 0.9112], ["O", 0.593, 0.4139, 0.7229], ["O", 0.5596, 0.1283, 0.726], ["Ga", 0.1844, 0.8131, 0.8322], ["O", 0.1701, 0.0035, 0.6651], ["O", 0.3515, 0.9913, 0.8367], ["O", 0.6886, 0.0013, 0.9114], ["O", 0.1572, 0.3199, 0.965], ["O", 0.6817, 0.8571, 0.965], ["O", 0.179, 0.0423, 0.914], ["Ga", 0.7943, 0.9091, 0.6995], ["Ga", 0.673, 0.0209, 0.9498], ["Ga", 0.6783, 0.6653, 0.6392], ["Ga", 0.1341, 0.7636, 0.7047], ["O", 0.0422, 0.5352, 0.7848], ["Ga", 0.8316, 0.9881, 0.6422], ["O", 0.1114, 0.4654, 0.6675], ["O", 0.8159, 0.673, 0.9627], ["Ga", 0.974, 0.8473, 0.807], ["O", 0.7686, 0.9982, 0.7353], ["O", 0.0968, 0.7729, 0.8955], ["Ga", 0.1416, 0.1443, 0.6826], ["O", 0.8403, 0.1828, 0.9647], ["Ga", 0.1144, 0.4817, 0.8183], ["Ga", 0.5743, 0.679, 0.7474], ["O", 0.0517, 0.7157, 0.67], ["Ga", 0.6839, 0.3087, 0.6579], ["O", 0.0686, 0.2479, 0.7583], ["Ga", 0.3941, 0.0799, 0.7031], ["O", 0.0194, 0.3133, 0.8441], ["O", 0.7113, 0.7241, 0.7179], ["Ga", 0.0972, 0.1926, 0.8487], ["Ga", 0.0268, 0.5285, 0.7446], ["O", 0.1584, 0.3527, 0.62], ["Ga", 0.8386, 0.3051, 0.8547], ["O", 0.6828, 0.9485, 0.6712], ["Ga", 0.0573, 0.584, 0.886], ["Ga", 0.3623, 0.6595, 0.7118], ["O", 0.4811, 0.8324, 0.8663], ["Ga", 0.1057, 0.866, 0.7562], ["O", 0.7918, 0.4922, 0.6777], ["O", 0.8739, 0.3687, 0.7315], ["O", 0.5021, 0.5015, 0.6189], ["O", 0.5104, 0.004, 0.9647], ["Ga", 0.5453, 0.4266, 0.7865], ["O", 0.9629, 0.036, 0.8691], ["O", 0.345, 0.6633, 0.6219], ["Ga", 0.3267, 0.0142, 0.6428], ["Ga", 0.8709, 0.0287, 0.9035], ["O", 0.979, 0.974, 0.6196], ["Ga", 0.6977, 0.568, 0.6976], ["O", 0.2893, 0.3477, 0.6668], ["O", 0.6134, 0.0726, 0.7824], ["O", 0.8211, 0.3613, 0.8183], ["O", 0.6506, 0.3411, 0.6211], ["O", 0.8427, 0.1461, 0.6195], ["Ga", 0.3239, 0.1483, 0.8285], ["O", 0.0505, 0.8706, 0.8449], ["O", 0.0032, 0.002, 0.9656], ["Ga", 0.3957, 0.3544, 0.7281], ["O", 0.4041, 0.5284, 0.7282], ["Ga", 0.8646, 0.518, 0.7958], ["O", 0.1184, 0.5112, 0.9161], ["O", 0.5125, 0.5063, 0.966], ["O", 0.2783, 0.2167, 0.8615], ["O", 0.8349, 0.82, 0.6643], ["O", 0.9813, 0.4877, 0.6213], ["Ga", 0.441, 0.3481, 0.6478], ["Ga", 0.7178, 0.7317, 0.9395], ["Ga", 0.2832, 0.5145, 0.6497], ["O", 0.3707, 0.308, 0.7671], ["O", 0.2445, 0.926, 0.7271], ["O", 0.4115, 0.053, 0.8951], ["O", 0.0228, 0.4961, 0.965], ["Ga", 0.1417, 0.1473, 0.9451], ["O", 0.6946, 0.3916, 0.7743], ["Ga", 0.259, 0.9088, 0.92], ["O", 0.341, 0.6509, 0.9671], ["Ga", 0.5073, 0.3506, 0.9488], ["O", 0.5753, 0.5354, 0.6676], ["O", 0.5885, 0.61, 0.7808], ["Ga", 0.9913, 0.2918, 0.6453], ["Ga", 0.011, 0.8421, 0.6456], ["O", 0.6693, 0.8228, 0.6204], ["O", 0.6478, 0.3232, 0.9644], ["O", 0.9832, 0.1365, 0.6647], ["Ga", 0.5035, 0.7913, 0.9025], ["O", 0.1815, 0.8175, 0.9603], ["O", 0.4797, 0.9811, 0.6236], ["Ga", 0.2056, 0.2942, 0.7847], ["O", 0.3472, 0.1766, 0.6207], ["O", 0.182, 0.6261, 0.7194], ["Ga", 0.0203, 0.3445, 0.9423], ["O", 0.4902, 0.2165, 0.6686], ["Ga", 0.6368, 0.2055, 0.8081], ["Ga", 0.9692, 0.5173, 0.6614], ["O", 0.6545, 0.1482, 0.8474], ["O", 0.4924, 0.7991, 0.7388], ["O", 0.839, 0.6746, 0.6203], ["O", 0.8762, 0.4342, 0.8818], ["O", 0.8419, 0.2993, 0.6644], ["O", 0.3254, 0.1861, 0.9641], ["O", 0.1463, 0.8453, 0.7943], ["Ga", 0.6906, 0.321, 0.7368], ["O", 0.2556, 0.4519, 0.8064], ["O", 0.5044, 0.2781, 0.8146], ["O", 0.466, 0.3518, 0.9122]]}, "definitions": "The barrier for holes is the channel's valence edge less the insulator's, and that for electrons is the insulator's conduction edge less the channel's. By our own rule, the glass's valence edge passes over one filled level for every 20 anions, which in oxides usually puts it 0.2 to 0.7 eV under the highest, and with nitrogen can put it further. Its conduction edge passes over up to as many empty levels that are spread over fewer than ten atoms.", "run_times": ["r²SCAN and HSE06 on the channel's crystal (8 atoms): 8 s on 16 vCPUs (Intel Xeon).", "melt, quench and vibrations of the glass with PET-MAD, 6 runs (125 atoms): 2,142 to 2,286 s each on 4 vCPUs (AMD EPYC).", "r²SCAN relaxation of the glass in the DFT code, 6 runs (125 atoms): 135 to 645 s each on 16 vCPUs (AMD EPYC, Intel Xeon).", "levels of the glass in the DFT code, once with HSE06 and twice with dielectric-dependent PBE0, 6 runs (125 atoms): 434 to 827 s each on 16 vCPUs (AMD EPYC).", "melt and quench of the insulator on the channel with PET-MAD, 10 runs (295 atoms): 834 to 2,271 s each on 16 vCPUs (AMD EPYC, Intel Xeon).", "r²SCAN relaxation of the stack in the DFT code, 10 runs (391 atoms): 189 to 667 s each on 16 vCPUs (AMD EPYC, Intel Xeon)."]}